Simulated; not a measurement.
{"formula": "Rh2GeSi", "space_group": "P2_1/m", "property": "optical response and colour of a metal", "method": {"name": "r²SCAN", "program": "dft", "known_error": "In our tests on 21 metals, its reflectance near 633 nm missed the measured one by 4 percentage points in the median, but by 19 to 28 in copper, TiN and AuAl₂, and in an earlier test by 38 in VN."}, "notes": ["The spectrum is that of independent particles, without local fields or spin–orbit coupling. The free electrons' damping isn't calculated, but taken as 0.1 eV. The transitions between bands are smeared by 0.1 eV, and their lifetimes, which would smooth peaks and dips, are left out.", "A reflectance is a flat surface's at normal incidence, and the colour is that of its mirror reflection in daylight. They and ε are means over polarisations. The film is free-standing and has that mean ε, and the sunlight is AM1.5G. The sphere is far smaller than the wavelength, and a value for a range is a mean over photon energy.", "The lowest plasmon is taken as the first energy at which ε₁ rises through zero with an ε₂ under 2, or under 5 if that zero is sharp. The strongest peak of energy loss can lie far higher. Over 8 eV ε₁ often grazes zero, so the plasmon can be many eV wide, and another zero could have counted. Its energy hasn't been tested against measurement."], "structure": {"cell": {"a": 5.598, "b": 3.181, "c": 6.45, "beta": 90.29}, "sites": [["Rh", "2e", 0.0011, 0.25, 0.2142], ["Rh", "2e", 0.5043, 0.25, 0.3068], ["Ge", "2e", 0.6897, 0.25, 0.9402], ["Si", "2e", 0.1869, 0.25, 0.5593]], "relaxed_in": "r²SCAN", "starting_structure": "a calculated one from the Open Quantum Materials Database"}, "values": {"unscreened_plasma_energy_of_free_electrons_eV": 3.04, "least_unscreened_plasma_energy_over_polarisations_eV": 1.55, "polarisation_of_plasmon_and_onset": "in the direction in which the crystal conducts best", "lowest_plasmon_eV": 20.83, "interband_onset_eV": null, "reflectance_percent": {"450 nm": 50, "550 nm": 48, "633 nm": 45, "650 nm": 45}, "permittivity_at_633_nm": {"ε1": 18, "ε2": 15}, "interband_ε2": {"0.5 eV": 28, "0.75 eV": 10, "1 eV": 7.6, "1.25 eV": 8.7, "1.5 eV": 9.6, "2 eV": 16, "3 eV": 17, "5 eV": 12}, "colour_CIELAB": {"L*": 75, "a*": -1, "b*": -2, "C*": 3}, "sunlight_absorbed_by_an_opaque_piece_percent": 54, "daylight_through_a_10_nm_film_percent": 22, "width_of_hyperbolic_range_eV": 0.3, "absorption_of_a_small_sphere_in_water_um2_per_um3": {"400 to 700 nm": 9.0, "700 to 1350 nm": 4.6}, "mean_interband_ε2_from_800_to_2500_nm": 11}, "ground_state": {"method": "r²SCAN", "program": "dft", "energy_above_hull_meV_per_atom": 6, "magnetic_order": "none"}, "notes_on_the_results": {"notes": ["The free electrons' plasma energy is 3.04 eV (4.3 along b, 2.6 nearly perpendicular to the ab plane and 1.6 at 7° from a). The plasmon is given for light polarised in the direction in which the crystal conducts best. That polarisation's ε₁ first rises through zero at 1.14 eV, but with an ε₂ of 9.0 that is too damped to count as a plasmon. The lowest zero that is sharp, or has little loss, is the plasmon at 20.83 eV.", "Up to 8 eV, the mean ε₂ of the transitions between bands has a local peak of 20 at 2.5 eV. For light polarised in the direction in which the crystal conducts best, the ε₂ of the transitions between bands is already over 1 at 0.3 eV, the lowest energy that is looked at, so no onset is given. A clear window, in which it stays under 1 just above the plasmon, is looked for only where the plasmon lies under 5 eV.", "At 633 nm, depending on the polarisation, the reflectance runs from 41 to 50%, a contrast of 9 points.", "Between 0.5 and 5 eV, a small sphere of it in water absorbs with its most prominent peak at 1.07 eV, where its cross-section for each volume is 6.0 μm² per μm³ and ε is −3.4 + 8.5i for the polarisation that absorbs most. By 5 eV that cross-section has risen further, to 34. The sphere's plasmon needs ε₁ near −3.5 and a small ε₂.", "From 0.68 eV to 0.98 eV the crystal is hyperbolic: ε₁ is negative for one polarisation and positive for another, and in both larger in size than ε₂. The loss matters least at 0.80 eV, where ε is −25 + 13i along b and 12 + 6.0i nearly perpendicular to the bc plane. Its lower end is set by the positive ε₁, and just beyond it ε is 8.2 + 8.3i nearly perpendicular to the bc plane. Its upper end is set by the negative ε₁, and just beyond it ε is −8.3 + 8.7i along b.", "The remaining notes are on the crystal's structure and ground state.", "The crystal lies 6 meV per atom above another structure of this formula, one from OQMD in space group P2_1/c."]}, "run_times": {"this_property": ["r²SCAN single point with independent-particle optics (8 atoms, 500 k-points, 110 bands, k·p interpolation between the k-points): 1.7 min on 4 vCPUs (AMD EPYC)."]}}